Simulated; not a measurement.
{"formula": "Ba2NdAlO5", "space_group": "P2_1", "property": "infrared spectrum", "method": {"name": "r²SCAN, from the harmonic vibrations at Γ and the Born charges", "program": "our DFT code", "known_error": "In our tests of r²SCAN on 200 measured infrared and Raman lines of 41 crystals, half of the frequencies were within 1.6% and nine in ten within 7%, soft ones worst, but no intensity was compared with a measurement; none of those tests used our PAW files with 4f in the core."}, "notes": ["By symmetry, the optical modes are 26A + 25B, seen in both Raman and infrared spectra.", "Only a few kinds of bond are examined in naming a mode's motion, so it may also stretch others.", "The lines are at their harmonic, transverse frequencies. Stability away from Γ wasn't calculated. Intensities are areas, averaged over directions and for a mole of the formula as it's written. A relative one has the largest as 100. Brackets give the direction of the field that is absorbed. Only the main shares of the kinetic energy are given.", "The remaining notes are on the crystal's structure and ground state.", "Nd is calculated as trivalent, with its 4f electrons held in the core, so their moment and levels are left out. Its PAW file is pslibrary's, regenerated with an added f projector that was set by agreement with VASP.", "The gap in r²SCAN is usually too narrow, but the 4f levels that are left out, above all Pr's and Tb's, can really lie inside a wide gap, and make the real one narrower still."], "caution": "Some of these results are doubtful; see the notes after them.", "values": {"infrared_active_lines": 51, "strongest_line_cm-1": 222, "its_intensity_km_per_mol": 788, "total_intensity_km_per_mol": 6816, "highest_polar_longitudinal_frequency_cm-1": 797, "lines": [{"frequency_cm-1": 48, "symmetry": "A (∥ b)", "relative_intensity": 0, "raman_active": true, "kinetic_energy": "Ba 63%, O 36%"}, {"frequency_cm-1": 52, "symmetry": "A (∥ b)", "relative_intensity": 3, "raman_active": true, "kinetic_energy": "Ba 65%, Nd 20%"}, {"frequency_cm-1": 55, "symmetry": "B (⊥ b)", "relative_intensity": 1, "raman_active": true, "kinetic_energy": "Ba 85%"}, {"frequency_cm-1": 62, "symmetry": "A (∥ b)", "relative_intensity": 4, "raman_active": true, "kinetic_energy": "Ba 64%, Nd 19%, O 16%"}, {"frequency_cm-1": 63, "symmetry": "B (⊥ b)", "relative_intensity": 1, "raman_active": true, "kinetic_energy": "Ba 87%"}, {"frequency_cm-1": 72, "symmetry": "A (∥ b)", "relative_intensity": 3, "raman_active": true, "kinetic_energy": "Ba 89%"}, {"frequency_cm-1": 82, "symmetry": "B (⊥ b)", "relative_intensity": 0, "raman_active": true, "kinetic_energy": "Ba 60%, O 31%"}, {"frequency_cm-1": 85, "symmetry": "B (⊥ b)", "relative_intensity": 1, "raman_active": true, "kinetic_energy": "Ba 65%, Nd 19%, O 16%"}, {"frequency_cm-1": 89, "symmetry": "A (∥ b)", "relative_intensity": 30, "raman_active": true, "kinetic_energy": "Ba 46%, O 40%"}, {"frequency_cm-1": 103, "symmetry": "A (∥ b)", "relative_intensity": 11, "raman_active": true, "kinetic_energy": "Ba 47%, O 24%, Nd 24%"}, {"frequency_cm-1": 117, "symmetry": "B (⊥ b)", "relative_intensity": 19, "raman_active": true, "kinetic_energy": "Ba 58%, Nd 22%, O 16%"}, {"frequency_cm-1": 122, "symmetry": "A (∥ b)", "relative_intensity": 0, "raman_active": true, "kinetic_energy": "Ba 48%, Nd 38%"}, {"frequency_cm-1": 127, "symmetry": "A (∥ b)", "relative_intensity": 0, "raman_active": true, "kinetic_energy": "O 51%, Ba 45%"}, {"frequency_cm-1": 130, "symmetry": "B (⊥ b)", "relative_intensity": 12, "raman_active": true, "kinetic_energy": "Ba 39%, Nd 35%, O 24%"}, {"frequency_cm-1": 144, "symmetry": "A (∥ b)", "relative_intensity": 0, "raman_active": true, "kinetic_energy": "O 57%, Ba 20%, Nd 19%"}, {"frequency_cm-1": 145, "symmetry": "B (⊥ b)", "relative_intensity": 18, "raman_active": true, "kinetic_energy": "O 70%, Ba 17%"}, {"frequency_cm-1": 146, "symmetry": "B (⊥ b)", "relative_intensity": 10, "raman_active": true, "kinetic_energy": "O 42%, Ba 29%, Nd 28%"}, {"frequency_cm-1": 154, "symmetry": "A (∥ b)", "relative_intensity": 6, "raman_active": true, "kinetic_energy": "O 82%"}, {"frequency_cm-1": 163, "symmetry": "B (⊥ b)", "relative_intensity": 6, "raman_active": true, "kinetic_energy": "O 71%"}, {"frequency_cm-1": 174, "symmetry": "B (⊥ b)", "relative_intensity": 66, "raman_active": true, "kinetic_energy": "O 67%, Ba 17%"}, {"frequency_cm-1": 175, "symmetry": "A (∥ b)", "relative_intensity": 16, "raman_active": true, "kinetic_energy": "O 54%, Nd 32%"}, {"frequency_cm-1": 181, "symmetry": "A (∥ b)", "relative_intensity": 45, "raman_active": true, "kinetic_energy": "Nd 51%, O 39%"}, {"frequency_cm-1": 189, "symmetry": "B (⊥ b)", "relative_intensity": 14, "raman_active": true, "kinetic_energy": "Nd 52%, O 35%"}, {"frequency_cm-1": 206, "symmetry": "B (⊥ b)", "relative_intensity": 13, "raman_active": true, "kinetic_energy": "O 75%, Nd 16%", "motion": "turns AlO₄ groups"}, {"frequency_cm-1": 210, "symmetry": "A (∥ b)", "relative_intensity": 4, "raman_active": true, "kinetic_energy": "O 49%, Nd 27%, Ba 17%"}, {"frequency_cm-1": 220, "symmetry": "A (∥ b)", "relative_intensity": 0, "raman_active": true, "kinetic_energy": "O 70%, Al 21%", "motion": "shifts AlO₄ groups"}, {"frequency_cm-1": 222, "symmetry": "B (⊥ b)", "relative_intensity": 100, "raman_active": true, "kinetic_energy": "O 60%, Nd 23%"}, {"frequency_cm-1": 244, "symmetry": "A (∥ b)", "relative_intensity": 3, "raman_active": true, "kinetic_energy": "O 78%"}, {"frequency_cm-1": 262, "symmetry": "B (⊥ b)", "relative_intensity": 11, "raman_active": true, "kinetic_energy": "O 94%"}, {"frequency_cm-1": 265, "symmetry": "A (∥ b)", "relative_intensity": 0, "raman_active": true, "kinetic_energy": "O 89%"}, {"frequency_cm-1": 281, "symmetry": "B (⊥ b)", "relative_intensity": 11, "raman_active": true, "kinetic_energy": "O 94%"}, {"frequency_cm-1": 291, "symmetry": "A (∥ b)", "relative_intensity": 0, "raman_active": true, "kinetic_energy": "O 97%", "motion": "bends AlO₄ groups"}, {"frequency_cm-1": 314, "symmetry": "A (∥ b)", "relative_intensity": 8, "raman_active": true, "kinetic_energy": "O 92%", "motion": "bends AlO₄ groups"}, {"frequency_cm-1": 337, "symmetry": "B (⊥ b)", "relative_intensity": 2, "raman_active": true, "kinetic_energy": "O 97%", "motion": "bends AlO₄ groups"}, {"frequency_cm-1": 379, "symmetry": "B (⊥ b)", "relative_intensity": 9, "raman_active": true, "kinetic_energy": "O 94%", "motion": "bends AlO₄ groups"}, {"frequency_cm-1": 413, "symmetry": "B (⊥ b)", "relative_intensity": 16, "raman_active": true, "kinetic_energy": "O 65%, Al 33%", "motion": "bends AlO₄ groups"}, {"frequency_cm-1": 416, "symmetry": "A (∥ b)", "relative_intensity": 8, "raman_active": true, "kinetic_energy": "O 61%, Al 37%", "motion": "bends AlO₄ groups"}, {"frequency_cm-1": 423, "symmetry": "B (⊥ b)", "relative_intensity": 3, "raman_active": true, "kinetic_energy": "O 69%, Al 30%", "motion": "bends AlO₄ groups"}, {"frequency_cm-1": 437, "symmetry": "B (⊥ b)", "relative_intensity": 11, "raman_active": true, "kinetic_energy": "O 62%, Al 35%", "motion": "bends AlO₄ groups"}, {"frequency_cm-1": 440, "symmetry": "A (∥ b)", "relative_intensity": 0, "raman_active": true, "kinetic_energy": "O 68%, Al 29%", "motion": "bends AlO₄ groups"}, {"frequency_cm-1": 456, "symmetry": "A (∥ b)", "relative_intensity": 1, "raman_active": true, "kinetic_energy": "O 75%, Al 22%", "motion": "bends AlO₄ groups"}, {"frequency_cm-1": 457, "symmetry": "A (∥ b)", "relative_intensity": 48, "raman_active": true, "kinetic_energy": "O 96%", "motion": "stretches Nd–O"}, {"frequency_cm-1": 542, "symmetry": "B (⊥ b)", "relative_intensity": 88, "raman_active": true, "kinetic_energy": "O 84%", "motion": "stretches Nd–O"}, {"frequency_cm-1": 683, "symmetry": "A (∥ b)", "relative_intensity": 9, "raman_active": true, "kinetic_energy": "O 65%, Al 35%", "motion": "stretches Al–O antisymmetrically"}, {"frequency_cm-1": 693, "symmetry": "B (⊥ b)", "relative_intensity": 6, "raman_active": true, "kinetic_energy": "O 94%", "motion": "stretches Al–O"}, {"frequency_cm-1": 701, "symmetry": "A (∥ b)", "relative_intensity": 0, "raman_active": true, "kinetic_energy": "O 76%, Al 24%", "motion": "stretches Al–O"}, {"frequency_cm-1": 707, "symmetry": "A (∥ b)", "relative_intensity": 87, "raman_active": true, "kinetic_energy": "O 63%, Al 37%", "motion": "stretches Al–O antisymmetrically"}, {"frequency_cm-1": 709, "symmetry": "B (⊥ b)", "relative_intensity": 7, "raman_active": true, "kinetic_energy": "O 61%, Al 39%", "motion": "stretches Al–O antisymmetrically"}, {"frequency_cm-1": 715, "symmetry": "B (⊥ b)", "relative_intensity": 97, "raman_active": true, "kinetic_energy": "O 60%, Al 40%", "motion": "stretches Al–O antisymmetrically"}, {"frequency_cm-1": 733, "symmetry": "A (∥ b)", "relative_intensity": 0, "raman_active": true, "kinetic_energy": "O 74%, Al 26%", "motion": "stretches Al–O"}, {"frequency_cm-1": 753, "symmetry": "B (⊥ b)", "relative_intensity": 55, "raman_active": true, "kinetic_energy": "O 75%, Al 25%", "motion": "stretches Al–O antisymmetrically"}]}, "structure": {"cell": {"a": 7.371, "b": 6.145, "c": 7.567, "beta": 118.19}, "sites": [["Ba", "2a", 0.1379, 0, 0.3967], ["Ba", "2a", 0.2984, 0.5027, 0.1448], ["Nd", "2a", 0.4048, 0.4981, 0.6703], ["Al", "2a", 0.17, 0.9837, 0.8349], ["O", "2a", 0.0904, 0.5221, 0.3501], ["O", "2a", 0.2193, 0.016, 0.0862], ["O", "2a", 0.2305, 0.7143, 0.7981], ["O", "2a", 0.3156, 0.1716, 0.7759], ["O", "2a", 0.4988, 0.7655, 0.5144]], "relaxed_in": "r²SCAN", "starting_structure": "a calculated one from the Materials Project"}, "ground_state": {"method": "r²SCAN", "program": "our DFT code", "energy_above_hull_meV_per_atom": 14, "magnetic_order_without_4f_moments": "none"}, "notes_on_the_results": {"notes": ["The second strongest line, at 715 cm⁻¹, is 97% as strong as the strongest, so a small error could make them change places.", "The Born charges, as means over directions and each element's atoms, are 2.65 for Ba, 4.02 for Nd, 2.61 for Al and −2.38 for O. A line's dipole needn't follow from the mean Born charges, since their principal values run from −3.56 to −1.86 for O."]}, "run_times": {"this_property": ["Our DFT code, r²SCAN DFPT Γ-point phonons, permittivity and Born charges with their ground state (18 atoms, 36 k-points, 96-point k-mesh for the field's response in a reduced basis): 11 min on 16 vCPUs (AMD EPYC)."]}}